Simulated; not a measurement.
{"formula": "NbI5", "space_group": "P-1", "property": "relaxed structure and ground state", "method": {"name": "PBE0", "program": "dft", "in_general": "The crystal is relaxed with density functional theory in a plane-wave PAW code, using PBE0, a hybrid functional with a quarter of exact exchange, with spin. DFT starts from a learned potential's guess (PET-MAD or PET-OMat) where that lies near the starting structure, and from the starting structure too where the guess goes far. A few collinear magnetic orders are tried wherever a moment survives, and the relaxation keeps the starting symmetry unless such an order lowers it. All this is at 0 K, for perfectly ordered crystals, without zero-point energy, spin–orbit coupling, a Hubbard U or long-range dispersion forces. Here r²SCAN relaxes each crystal first and searches its magnetic orders. PBE0 then relaxes it again on a coarser k-mesh, and its energy is corrected to the usual mesh by the change that r²SCAN shows between the two. In HSE06, where we tested it, that leaves an error of about 2 meV per atom in an insulator, and up to 20 in a metal. Where both functionals give a crystal no moments and a gap of over 0.15 eV, and r²SCAN shows that the coarser mesh displaces its structure, that is corrected in the same way.", "caveats": ["Spin–orbit coupling, which is left out, may narrow this gap. In our tests on 207 iodides, pooled over methods from PBE and r²SCAN to hybrids and G₀W₀, it took 0.2 eV off the gap in the median, and up to 0.5."]}, "caution": "Some of these results are doubtful; see the notes after them.", "structure": {"cell": {"a": 7.581, "b": 8.124, "c": 10.773, "alpha": 109.82, "beta": 91.24, "gamma": 115.6}, "sites": [["Nb", "2i", 0.1003, 0.2159, 0.2204], ["I", "2i", 0.0765, 0.8241, 0.5757], ["I", "2i", 0.1161, 0.63, 0.8511], ["I", "2i", 0.222, 0.1712, 0.9581], ["I", "2i", 0.294, 0.0138, 0.2481], ["I", "2i", 0.4269, 0.5598, 0.3237]], "relaxed_in": "PBE0", "starting_structure": "a measured one from the Crystallography Open Database", "before_relaxation": {"space_group": "P-1", "cell": {"a": 6.977, "b": 7.591, "c": 10.322, "alpha": 109.07, "beta": 90.93, "gamma": 116.17}, "sites": [["Nb", "2i", 0.1066, 0.2243, 0.2242], ["I", "2i", 0.0781, 0.8134, 0.5585], ["I", "2i", 0.1271, 0.6116, 0.8508], ["I", "2i", 0.2483, 0.1893, 0.9545], ["I", "2i", 0.3154, 0.0051, 0.2512], ["I", "2i", 0.4618, 0.5921, 0.3364]]}}, "values": {"volume_Å3_per_atom": 45.98, "density_g_per_cm3": 4.38, "formation_energy_eV_per_atom": -0.526, "band_gap_eV": 2.39, "least_direct_gap_eV": 2.47, "magnetic_order": "none"}, "measured": ["Measured at an unlisted temperature: a = 6.977 Å, b = 7.591 Å, c = 10.322 Å, α = 109.07°, β = 90.93° and γ = 116.17° (Zeitschrift für Naturforschung B 35, 12, 1980; COD 7221145). The relaxed volume is 21.2% larger. In the measured cell, the relaxed fractional coordinates put every atom within 0.25 Å of its measured place."], "notes_on_the_results": {"notes": ["Relaxed NbI₅: space group P-1, 12 atoms in the primitive cell, 45.98 Å³ per atom, 4.38 g/cm³", "Neighbours: Nb has 6 I at 2.64 to 2.94 Å [NbI₆ octahedron, uneven bonds, angles 78 to 105°]. I1 has 1 Nb at 2.64 Å. I2 has 1 Nb at 2.69 Å. I3 has 2 Nb at 2.93 and 2.94 Å (102° apart). I4 has 1 Nb at 2.71 Å. I5 has 1 Nb at 2.64 Å.", "The strongest bonds, judged by their lengths, form separate Nb₂I₁₀ groups, and the shortest contact between those is I–I at 4.26 Å.", "Formation energy: −0.526 eV per atom, from bcc Nb (space group Im-3m) and solid I₂ (space group Cmce).", "Magnetism: no moments.", "r²SCAN had relaxed the crystal to 41.84 Å³ per atom.", "Band gap (PBE0): 2.39 eV, indirect, from a point near k = (0.18, −0.24, 0.12) to the zone-boundary point k = (0.5, 0, −0.5). The least direct gap is 2.47 eV, at the zone-boundary point k = (0.5, 0, −0.5). Spin–orbit coupling, which is left out, may narrow this gap. In our tests on 207 iodides, pooled over methods from PBE and r²SCAN to hybrids and G₀W₀, it took 0.2 eV off the gap in the median, and up to 0.5. On this structure r²SCAN's gap is 1.16 eV, and its least direct gap is 1.23 eV. Here k is in the reciprocal axes of the conventional cell."], "on_the_method": {"caveats": ["Its layers, chains or molecules are all but unbound in this functional, so its volume probably depends on where the relaxation stopped."]}}, "run_times": {"this_calculation": ["r²SCAN single point, 2 runs (12 atoms): 8 s (12 k-points) and 30 s (24 k-points, spin-polarised) on 4 vCPUs (AMD EPYC).", "r²SCAN single point (12 atoms, 96 k-points): 12 s on 16 vCPUs (AMD EPYC).", "r²SCAN relaxation, 2 runs (12 atoms): 16 s (90 k-points, 2 steps) and 23 s (24 k-points, 7 steps) on 16 vCPUs (Intel Xeon).", "PBE0 relaxation (12 atoms, 12 k-points, 10 steps): 2.0 min on 16 vCPUs (AMD EPYC).", "r²SCAN single point with band energies, 3 runs (12 atoms, 18 k-points): from 12 s (bands at 93 k-points) to 13 s (bands at 30 k-points) on 16 vCPUs, summing to 37 s.", "PBE0 single point with band energies (12 atoms, 24 k-points, bands at 5 k-points): 37 s on 32 vCPUs (AMD EPYC).", "Together these used 77 vCPU-minutes."]}}